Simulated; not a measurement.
{"material": "amorphous Ge₇S₈₅Te₈", "family": "selector and phase-change alloys", "design": {"base": "S", "second": "Te", "second_percent": 8, "third": "Ge", "third_percent": 7, "fourth": null, "fourth_percent": 0}, "nominal_atomic_percent": {"Ge": 7.0, "S": 85.0, "Te": 8.0}, "method": "One cell of this glass, which learned potentials quenched from the melt and DFT then relaxed. One cell's values scatter about the glass's. The melts were cooled under a load, which was chosen to bring six trial glasses near their measured densities. So fast a quench leaves more disorder than a real glass has, and the composition may really crystallise or unmix. VASP then calculated the cells in r²SCAN+rVV10 at one k-point, without spin. A cell counts as relaxed if no force is over 0.15 eV/Å. A learned potential proposes how the ions follow a strain or a field, and directions in which it slides are pinned. That can leave one cell's modulus a fifth too high. The moduli are Voigt's averages, an upper bound. Neighbours are counted within 0.4 Å of the sum of their covalent radii but not across four-membered rings, and their means are over the atoms. The mean bond length averages each kind of bond's median. The formation energy is from the elements' crystals and molecules, whose runs had their own cutoff and k-meshes, with no correction. The electrons' responses are plain r²SCAN's. The spectrum is of independent electrons on a finer mesh, with the empty bands raised by HSE06's shift. Tauc's line is fitted where α is 100,000 to 400,000 per cm. The index is at 1550 nm, from that spectrum alone. The index leaves out the defects' absorption, below the Tauc gap or under 0.25 eV in r²SCAN. A nearly gapless cell's index can be a fifth from the others'.", "check_against_measurements": {"summary": "Against measurements on chalcogenide films and glasses, this method's mean error, and its root-mean-square error in a change, were: density 3% low and 4% (32 cases, and 1 with no value); Young's modulus 14% low and 20% (32 cases); index 7% high and 11% (18 cases); dielectric constant κ 4% high and 24% (8 cases, and 2 with no value); Tauc gap 22% low and 29% (27 cases). Over amorphous materials of all sorts, they were 1% high and 2% for 50 bond lengths, and 1% high and 13% for 53 coordination numbers. Between like materials the Tauc gap did no better than predicting no change. There were too few cases to judge dielectric constant κ. No formation energy or thermal conductivity was compared.", "properties": {"density": {"bar": "met", "least_change_taken_as_resolved": "10%"}, "Young's modulus": {"bar": "missed, with an error in a change of 20%, against a bar of 13% and 44% for predicting no change", "least_change_taken_as_resolved": "22%"}, "refractive index": {"bar": "missed, with an error in a change of 11%, against a bar of 3.5% and 22% for predicting no change", "least_change_taken_as_resolved": "13%"}, "mean bond length": {"bar": "missed, with an error in a change of 2.7% among films, against a bar of 2% and 22% for predicting no change", "least_change_taken_as_resolved": "4%"}, "mean coordination number": {"bar": "missed, with an error in a change of 13% (15% among films), against a bar of 10% and 69% for predicting no change", "least_change_taken_as_resolved": "17%"}}, "failed": {"Tauc gap, between like materials": "an error in a change of 29%, against a bar of 9% and 24% for predicting no change"}}, "atoms_in_the_cell": {"Ge": 7, "S": 85, "Te": 8}, "density_g_per_cm3": 2.52, "youngs_modulus_gpa": 10.129, "mean_coordination": 2.2, "mean_bond_length_angstrom": 2.185, "formation_energy_ev_per_atom": 0.042, "bulk_modulus_gpa": 8.163, "shear_modulus_gpa": 3.916, "failures": [], "structure_from_the_learned_potential": {"cubic_cell_side_angstrom": 13.979, "positions_angstrom": {"Ge": [[12.81, 3.469, 2.237], [4.38, 0.674, 11.71], [2.729, 0.685, 9.356], [6.606, 6.537, 13.836], [12.927, 3.166, 13.008], [7.169, 0.293, 13.405], [9.968, 5.456, 7.461]], "S": [[4.094, 2.511, 2.293], [13.868, 13.002, 2.628], [3.802, 0.487, 2.531], [0.449, 6.772, 6.521], [8.724, 6.674, 12.61], [2.726, 13.711, 0.943], [3.062, 6.95, 0.835], [7.803, 4.993, 7.103], [10.09, 12.692, 2.987], [4.553, 12.19, 5.365], [7.193, 13.056, 1.321], [11.719, 8.128, 8.065], [13.581, 9.466, 4.654], [8.917, 2.87, 12.046], [2.208, 1.1, 11.511], [5.809, 5.232, 12.147], [13.572, 11.112, 11.645], [1.074, 3.237, 13.727], [6.469, 4.479, 4.035], [0.34, 12.268, 6.314], [9.635, 0.558, 6.752], [2.988, 3.374, 3.796], [11.722, 5.021, 13.264], [0.385, 12.383, 8.333], [1.219, 6.028, 8.238], [8.027, 1.742, 3.032], [7.591, 1.033, 6.257], [9.263, 12.637, 1.145], [10.667, 3.567, 6.491], [13.754, 3.527, 5.364], [4.583, 9.529, 13.292], [5.041, 4.606, 8.768], [9.956, 12.572, 6.484], [5.152, 9.327, 2.71], [10.713, 9.241, 13.139], [5.544, 1.815, 13.221], [3.687, 9.103, 11.509], [0.196, 9.194, 11.698], [3.208, 11.493, 4.06], [6.673, 11.747, 7.618], [2.941, 7.298, 8.403], [7.186, 0.27, 4.497], [2.677, 6.155, 12.811], [11.791, 11.324, 10.561], [3.949, 4.618, 12.76], [0.819, 10.207, 6.067], [9.732, 7.759, 0.09], [9.17, 10.501, 12.367], [8.254, 3.371, 4.118], [4.938, 0.901, 9.547], [4.098, 6.315, 9.675], [11.951, 2.047, 0.72], [10.519, 7.736, 9.674], [1.724, 1.997, 7.874], [8.039, 5.741, 1.508], [7.072, 8.146, 7.407], [7.025, 4.764, 9.054], [1.633, 6.104, 4.933], [7.28, 6.235, 3.321], [4.161, 11.107, 2.266], [4.811, 12.56, 12.34], [12.599, 3.13, 6.992], [0.545, 9.783, 2.799], [6.782, 12.766, 11.763], [3.031, 7.527, 4.444], [2.373, 12.489, 8.858], [0.726, 0.153, 1.143], [2.782, 1.23, 6.244], [0.695, 4.44, 1.361], [12.704, 6.88, 2.394], [10.552, 5.657, 9.625], [13.187, 2.098, 3.979], [10.413, 12.051, 11.927], [9.152, 1.306, 13.319], [4.744, 6.088, 1.384], [11.524, 5.294, 2.725], [3.937, 2.762, 5.537], [13.36, 11.154, 1.837], [8.417, 10.225, 4.481], [6.464, 8.773, 13.184], [10.561, 7.431, 6.51], [13.071, 2.694, 10.819], [4.74, 7.183, 5.45], [10.211, 10.698, 3.594], [12.727, 6.455, 12.248]], "Te": [[9.235, 1.987, 9.774], [5.57, 9.816, 6.293], [4.897, 10.257, 9.725], [11.672, 0.818, 10.242], [7.47, 9.58, 2.277], [7.138, 8.67, 9.74], [13.618, 7.975, 13.972], [8.866, 11.18, 8.277]]}}, "structure_relaxed_by_dft": {"cubic_cell_side_angstrom": 14.1, "positions_angstrom": {"Ge": [[12.992, 3.463, 2.286], [4.452, 0.684, 11.95], [2.84, 0.597, 9.534], [6.691, 6.344, 13.717], [13.224, 3.021, 13.18], [7.124, 0.467, 13.9], [10.518, 5.841, 7.226]], "S": [[4.054, 2.354, 2.402], [13.945, 13.28, 2.823], [3.865, 0.323, 2.574], [0.705, 6.873, 6.621], [8.67, 6.226, 12.382], [2.704, 13.671, 1.038], [3.115, 7.009, 0.493], [8.291, 6.149, 7.376], [9.95, 13.064, 3.12], [4.823, 11.79, 5.003], [6.964, 13.319, 1.678], [11.807, 8.852, 7.038], [13.709, 9.66, 4.771], [8.918, 3.254, 13.218], [2.25, 0.97, 11.69], [5.705, 5.484, 11.848], [0.31, 11.153, 12.639], [1.226, 3.249, 13.939], [6.294, 4.791, 4.083], [0.442, 12.353, 6.638], [8.646, 0.927, 7.525], [2.831, 3.154, 3.856], [11.992, 4.926, 13.171], [0.657, 12.225, 8.649], [1.395, 5.703, 8.111], [8.102, 2.06, 3.611], [6.721, 1.183, 6.51], [8.958, 12.745, 1.373], [10.771, 3.708, 6.606], [13.9, 3.501, 5.496], [4.789, 9.288, 13.322], [5.68, 4.234, 7.603], [9.443, 13.417, 6.683], [5.299, 9.085, 2.511], [10.713, 8.712, 11.984], [5.521, 1.974, 13.43], [4.048, 8.898, 11.499], [0.434, 9.227, 12.044], [3.305, 11.292, 3.802], [6.375, 11.975, 7.878], [3.24, 6.399, 8.837], [6.945, 0.487, 4.712], [2.583, 6.262, 12.613], [12.781, 12.091, 11.807], [3.878, 4.753, 12.421], [0.971, 10.376, 6.071], [9.916, 7.496, 13.423], [9.856, 10.585, 11.939], [7.915, 3.661, 4.761], [5.038, 0.956, 9.788], [4.265, 4.644, 9.042], [12.191, 1.98, 0.791], [11.1, 8.421, 8.88], [1.668, 1.713, 7.985], [7.998, 5.648, 1.383], [6.573, 8.42, 6.987], [7.48, 4.596, 8.511], [1.555, 6.258, 4.813], [7.22, 6.354, 3.13], [4.131, 10.696, 1.989], [4.977, 12.702, 12.616], [12.681, 3.169, 7.103], [0.302, 10.043, 2.84], [6.987, 13.007, 12.257], [2.674, 7.846, 4.195], [2.665, 12.483, 9.053], [0.765, 0.176, 1.277], [2.76, 1.033, 6.357], [0.746, 4.48, 1.415], [12.636, 6.885, 2.381], [11.648, 6.427, 9.075], [13.347, 2.109, 4.081], [11.113, 11.803, 13.01], [9.141, 1.427, 14.061], [4.601, 5.891, 1.095], [11.604, 5.188, 2.745], [3.763, 2.681, 5.624], [13.171, 11.506, 2.136], [8.132, 10.625, 4.41], [6.716, 8.639, 13.405], [10.684, 7.606, 5.807], [13.279, 2.076, 11.165], [4.283, 7.797, 5.471], [10.029, 11.141, 3.933], [13.212, 6.336, 12.408]], "Te": [[9.305, 2.896, 10.773], [4.741, 9.975, 6.792], [5.407, 10.436, 10.041], [11.123, 0.961, 10.968], [7.564, 9.695, 2.139], [7.269, 8.573, 9.347], [13.76, 7.929, 0.1], [8.681, 11.418, 7.971]]}}, "run_times": ["melt and quench on a learned NEP in LAMMPS, and an anneal on PET-MAD-S 1.6, 6 runs (100 atoms): 1,304 to 2,465 s each on 4 vCPUs (AMD EPYC).", "r²SCAN+rVV10 relaxation in VASP, 6 runs (100 atoms): 439 to 5,824 s each on 16 vCPUs (AMD EPYC, Intel Xeon).", "r²SCAN response to a field in VASP, 4 runs (100 atoms): 1,676 to 4,595 s each on 16 vCPUs (AMD EPYC, Intel Xeon).", "r²SCAN+rVV10 force constants in VASP, 3 runs (100 atoms): 639 to 868 s each on 16 vCPUs (AMD EPYC).", "r²SCAN+rVV10 elastic constants in VASP, 6 runs (100 atoms): 1,144 to 2,323 s each on 16 vCPUs (AMD EPYC, Intel Xeon).", "HSE06 levels in VASP, 4 runs (100 atoms): 177 to 220 s each on 16 vCPUs (AMD EPYC, Intel Xeon).", "r²SCAN optical spectrum in VASP, 4 runs (100 atoms): 387 to 641 s each on 16 vCPUs (AMD EPYC, Intel Xeon).", "r²SCAN+rVV10 force constants in VASP, with no result: 244 s on 16 vCPUs (Intel Xeon)."]}